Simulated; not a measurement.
{"formula": "Co2TaTe3", "space_group": "P2_1/m", "property": "band gap", "method": {"name": "HSE06, without phonons or spin–orbit coupling", "program": "dft", "known_error": "In our tests HSE06 left no gap in two magnets that are measured to have one of about 1 eV or more."}, "notes": ["The calculation keeps the crystal's symmetry, so it could miss a gap that needs orbitals or charges to order, or atoms to pair.", "Spin–orbit coupling, which is left out, can open a gap in a partly filled 4d or 5d shell.", "The remaining notes are on the crystal's structure and ground state.", "r²SCAN+rVV10 can give a metal moments that are too large, or that the real one lacks, and can choose the wrong order.", "r²SCAN puts the magnetic metals Cr, Fe and Co too low in energy beside many of their compounds, so this crystal's energy above the hull may be too high."], "caution": "The crystal's structure or ground state is in some doubt; see the notes after the results.", "values": {"band_gap_eV": 0.0}, "structure": {"cell": {"a": 7.576, "b": 3.743, "c": 10.224, "beta": 108.69}, "sites": [["Co", "2e", 0.0294, 0.25, 0.4282], ["Co", "2e", 0.5894, 0.25, 0.0832], ["Ta", "2e", 0.2006, 0.25, 0.6983], ["Te", "2e", 0.5772, 0.25, 0.8286], ["Te", "2e", 0.7296, 0.25, 0.4998], ["Te", "2e", 0.9485, 0.25, 0.1645]], "relaxed_in": "r²SCAN+rVV10", "starting_structure": "a calculated one from the Alexandria database"}, "ground_state": {"method": "r²SCAN+rVV10", "program": "dft", "energy_above_hull_meV_per_atom": 62, "band_gap_eV": 0.0, "band_gap_with_spin_orbit_eV": 0.0, "magnetic_order": "antiferromagnetic", "kind_of_order_is_decided_in_this_method": false}, "notes_on_the_results": {"notes": ["The valence and conduction bands overlap, by at least 0.08 eV.", "The remaining notes are on the crystal's structure and ground state.", "The magnetic order is undecided, since the lowest states are too close to rank with confidence."]}, "run_times": {"this_property": ["HSE06 single point with band energies, 2 runs (24 atoms, 30 k-points, bands at 13 k-points, spin-polarised): 3.8 to 9.0 min each on 32 vCPUs (Intel Xeon).", "PBEsol+U single point, 6 runs (24 atoms, 6 k-points, spin-polarised): 24 to 58 s each on 4 vCPUs (Intel Xeon), summing to 4.0 min.", "PBEsol+U search for the lowest filling of the orbitals (24 atoms, 6 k-points, spin-polarised, light settings): 6.2 min on 16 vCPUs (AMD EPYC).", "Together these used 8.8 vCPU-hours."]}}